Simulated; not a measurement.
{"formula": "CuMgInTe3", "space_group": "Cm", "property": "lattice thermal conductivity", "of": {"temperature_K": 300}, "method": {"name": "the phonons' Boltzmann equation with three-phonon, four-phonon and isotope scattering, and wave-like tunnelling between branches, on forces from r²SCAN+rVV10", "program": "The DFT code, phono3py 4.13 and FourPhonon 1.3, with our own scripts for the force constants", "known_error": "In our test of r²SCAN near 300 K on 44 crystals that are bonded in three dimensions, it lay typically 13% above single crystals' measured values and 50% above polycrystals', and one in ten was off by a factor of 2."}, "notes": ["The crystal is taken as perfectly ordered, and any mixing of its elements on one kind of site, as in a solid solution, would usually lower the conductivity, and greatly if their masses differ widely.", "The conductivity is a mean over directions, for the perfect lattice as it is at 0 K, whether or not that survives to this temperature.", "The force constants were fitted to the forces in 244 randomly displaced supercells, with Born charges found by perturbation theory with r²SCAN.", "The strongest bonds set the cubic forces' share, which says little of a loosely held atom.", "The carriers' medians are weighted by the heat that each mode carries, and that of the free path needn't be the product of the other two. These medians follow whichever modes still carry the heat, so more scattering can raise them.", "Branches are counted from the lowest at each wavevector.", "The phonons' mesh has 2,210 wavevectors, and a listed mode's share of the heat is that of all its equivalent wavevectors together. The modes nearest Γ also stand for the longer waves that the mesh misses, so their shares, and those of the lowest frequencies, depend on the mesh. The four-phonon rates are sampled at random, so the lifetime and share of a mode that is scattered mostly that way can be far off.", "Tunnelling between branches is in the conductivity, and is left out of the shares of the heat and of the medians.", "The grains' walls are taken to scatter every phonon. The values by axis within one grain have the bulk crystal's tunnelling.", "An element's sites are numbered in the order in which the structure lists them.", "Wavevectors q are in the reciprocal axes of the conventional cell.", "The values leave out spin–orbit coupling.", "The remaining notes are on the crystal's structure and ground state.", "r²SCAN+rVV10 puts Cu's and Ag's filled d levels too high, so such a compound's gap is typically 0.6 to 1.1 eV too narrow, and can close.", "With spin–orbit coupling a gap in r²SCAN+rVV10 is usually too narrow, so it needn't be nearer the real one than the gap without."], "structure": {"cell": {"a": 14.748, "b": 4.443, "c": 6.277, "beta": 115.18}, "sites": [["Cu", "2a", 0, 0, 0], ["Mg", "2a", 0.3384, 0, 0.3245], ["In", "2a", 0.6631, 0, 0.6373], ["Te", "2a", 0.1572, 0, 0.9131], ["Te", "2a", 0.4985, 0, 0.2042], ["Te", "2a", 0.8448, 0, 0.5957]], "relaxed_in": "r²SCAN+rVV10", "starting_structure": "a calculated one, made by putting other elements into a structure from the Materials Project or the Crystallography Open Database and relaxing it with the learned potential PET-OMat"}, "values": {"conductivity_W_per_m_K": 6.2, "conductivity_by_axis_W_per_m_K": {"a": 5.7, "b": 7.2, "c": 5.5}, "principal_conductivities_W_per_m_K": [5.5, 5.9, 7.2], "isotopically_pure_conductivity_W_per_m_K": 6.3, "conductivity_in_100_nm_grains_W_per_m_K": 3.0, "conductivity_by_axis_within_one_100_nm_grain_W_per_m_K": {"a": 2.6, "b": 3.9, "c": 2.4}, "frequency_below_which_heat_is_carried_in_100_nm_grains_cm-1": {"50%": 40, "90%": 80}, "percent_of_heat_by_the_lowest_three_branches_in_100_nm_grains": 64, "lattice_thermal_diffusivity_mm2_per_s": 4.8, "isochoric_heat_capacity_MJ_per_m3_K": 1.28, "heat_carriers": {"median_free_path_nm": 110, "median_speed_km_per_s": 1.8, "median_lifetime_ps": 61, "percent_of_heat_capacity_that_carries_half_the_heat": 0.96}, "frequency_below_which_heat_is_carried_cm-1": {"50%": 30, "90%": 62}, "percent_of_heat_by_frequency_cm-1": {"0 to 10": 9, "10 to 20": 23, "20 to 30": 19, "30 to 40": 21, "40 to 50": 11, "50 to 60": 6, "60 to 70": 4, "70 to 80": 2, "80 to 90": 2, "over 90": 3}, "percent_of_heat_by_branch": {"1": 27, "2": 30, "3": 23, "4": 5, "5": 4, "6": 2, "7 to 18": 8}, "modes_that_carry_the_most_heat": [{"branch": 3, "at": "q = (0, 1/17, 0)", "equivalent_wavevectors": 2, "frequency_cm-1": 17, "speed_km_per_s": 3.7, "lifetime_ps": 220, "percent_of_heat": 1.8}, {"branch": 3, "at": "q = (0, 1/17, 1/13)", "equivalent_wavevectors": 4, "frequency_cm-1": 24, "speed_km_per_s": 3.7, "lifetime_ps": 120, "percent_of_heat": 1.7}, {"branch": 3, "at": "q = (0, 0, 1/13)", "equivalent_wavevectors": 2, "frequency_cm-1": 17, "speed_km_per_s": 3.7, "lifetime_ps": 200, "percent_of_heat": 1.5}, {"branch": 3, "at": "q = (1/5, 0, 0)", "equivalent_wavevectors": 2, "frequency_cm-1": 18, "speed_km_per_s": 3.6, "lifetime_ps": 190, "percent_of_heat": 1.5}, {"branch": 1, "at": "q = (0, 0, 1/13)", "equivalent_wavevectors": 2, "frequency_cm-1": 8, "speed_km_per_s": 2.1, "lifetime_ps": 540, "percent_of_heat": 1.4}, {"branch": 2, "at": "q = (0, 1/17, 1/13)", "equivalent_wavevectors": 4, "frequency_cm-1": 12, "speed_km_per_s": 2.2, "lifetime_ps": 260, "percent_of_heat": 1.3}, {"branch": 3, "at": "q = (1/5, 0, −1/13)", "equivalent_wavevectors": 2, "frequency_cm-1": 19, "speed_km_per_s": 3.8, "lifetime_ps": 150, "percent_of_heat": 1.3}, {"branch": 3, "at": "q = (1/5, 1/17, 0)", "equivalent_wavevectors": 4, "frequency_cm-1": 23, "speed_km_per_s": 3.3, "lifetime_ps": 110, "percent_of_heat": 1.3}], "heat_capacity_weighted_anharmonic_linewidth_percent_of_frequency": 1.4, "cubic_forces_at_classical_thermal_displacements_percent_of_harmonic": 22, "four_phonon_percent_of_heat_carrying_phonons_scattering": 19, "tunnelling_percent_of_conductivity": 1}, "ground_state": {"method": "r²SCAN+rVV10", "program": "dft", "energy_above_hull_meV_per_atom": 27, "magnetic_order": "none"}, "notes_on_the_results": {"notes": ["The direction of the lowest principal value lies 16° from c.", "The conductivity would be 27% higher without four-phonon scattering, and 1% lower in the relaxation-time approximation.", "Our own correction for the longest sound waves, which phono3py's mesh samples poorly, gives 11% of the conductivity.", "By the fitted force constants, the lowest optical mode at Γ is 44 cm⁻¹, moving the atoms mostly along b, with 60% of its kinetic energy on Te (40% on Te2 and 13% on Te3), 27% on Cu and 10% on In; and the lowest mode of the waves that double the cell, at the zone-boundary point q = (1, 0, 0), is 27 cm⁻¹, moving the atoms mostly along b, with 58% of its kinetic energy on Te (28% on Te2 and 27% on Te1), 26% on In and 16% on Cu. Under 40 cm⁻¹ the fit can be off by tens of cm⁻¹, and can hide a weak instability.", "A separate calculation of its harmonic spectrum, by frozen waves, found no imaginary mode at its own wavevectors."]}, "run_times": {"this_property": ["Drawing of randomly displaced supercells: 1 s on 4 vCPUs (AMD EPYC).", "r²SCAN+rVV10 single point, 172 runs: from 7 s (24 atoms, 12 k-points) to 25 s (30 atoms, 24 k-points) on 16 vCPUs (AMD EPYC), summing to 35 min.", "r²SCAN+rVV10 single point, 76 runs: from 15 s (18 atoms, 12 k-points) to 26 s (24 atoms, 9 k-points) on 4 vCPUs (AMD EPYC), summing to 25 min.", "r²SCAN DFPT permittivity and Born charges with their ground state (6 atoms, 135 k-points, further k-points of its own for the field's response): 55 s on 16 vCPUs (AMD EPYC).", "phono3py and FourPhonon, phonon Boltzmann transport with three-phonon scattering and randomly sampled four-phonon processes, after a fit of force constants to given forces (6 atoms, 2,210 three-phonon q-points): 5.8 min on 16 vCPUs (Intel Xeon).", "Together these used 13 vCPU-hours."]}}